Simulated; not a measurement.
{"formula": "C4H12N12Na2O6", "space_group": "C2/m", "property": "orbital make-up of the electronic states", "method": {"name": "r²SCAN+rVV10, with Löwdin's projections of the states", "program": "our DFT code", "known_error": "In our tests on 61 crystals, our DFT code and VASP agreed within 0.05 eV on a centre and 1 point on a share nine times in ten, but another choice of orbitals often changes a share by 10 to 60% of itself, and typically moves a centre by 0.1 eV, or by 0.3 for an early metal's d and 0.7 for a metal's p."}, "notes": ["Our DFT code projects the states on free atoms' orbitals, made orthogonal by Löwdin's method, and our own script averages over energy, so counts and shares are approximate.", "A shell's centre is the mean energy of the middle 80% of its filled states, over all its element's atoms, and its marks are the means around their 10% and 90% points. Its count includes its share of the bonds, so a formally empty shell has one too.", "Energies are from the valence-band top, and states are counted down to −12 eV. A shell may have gaps between its marks, so its centre is a mean and needn't be a level. Weight in a distant band can pull a mark far out, and the centre too.", "The shares of the highest filled and the lowest empty state are means over any states that are degenerate with them. Those within 0.3 eV can differ, since a flatter band nearby can outweigh that state.", "The rest of the states lies in shells that aren't named, such as most elements' outer s, or in no orbital, as between the atoms. Most metals' empty p shells aren't projected on, so their neighbours' counts and shares take in part of that weight.", "The remaining notes are on the crystal's structure and ground state.", "The gap in r²SCAN+rVV10 is typically 20 to 30% too narrow, by our tests."], "caution": "Some of these results are doubtful; see the notes after them.", "structure": {"cell": {"a": 6.698, "b": 14.141, "c": 7.087, "beta": 86.78}, "sites": [["Na", "4g", 0, 0.2484, 0], ["C", "4h", 0, 0.0907, 0.5], ["C", "4h", 0, 0.1929, 0.5], ["O", "4i", 0.3551, 0, 0.2473], ["O", "8j", 0.2537, 0.1326, 0.9742], ["N", "8j", 0.0239, 0.334, 0.589], ["N", "8j", 0.0412, 0.246, 0.6495], ["N", "8j", 0.0918, 0.046, 0.6383], ["H", "8j", 0.0843, 0.4436, 0.697], ["H", "8j", 0.2166, 0.1062, 0.8538], ["H", "8j", 0.2158, 0.4212, 0.9471]], "relaxed_in": "r²SCAN+rVV10", "starting_structure": "a calculated one from the Materials Cloud three-dimensional crystals database, as copied in the data set Massive Atomic Diversity"}, "values": {"filled_shells": {"C 2p": {"electrons_per_atom": 2.2, "centre_eV": -5.9, "lower_mark_eV": -10.4, "upper_mark_eV": -1.0}, "O 2p": {"electrons_per_atom": 5.1, "centre_eV": -3.43, "lower_mark_eV": -7.4, "upper_mark_eV": -1.1}, "N 2p": {"electrons_per_atom": 3.2, "centre_eV": -3.87, "lower_mark_eV": -9.6, "upper_mark_eV": -0.9}, "H 1s": {"electrons_per_atom": 0.4, "centre_eV": -6.7, "lower_mark_eV": -7.8, "upper_mark_eV": -3.8}}, "shares_within_0.3_eV_of_the_valence_band_top_percent": {"N 2p": 70, "C 2p": 7, "O 2p": 5, "H 1s": 1, "the rest": 16}, "shares_within_0.3_eV_of_the_conduction_band_bottom_percent": {"N 2p": 97, "the rest": 2}, "shares_of_the_highest_filled_state_percent": {"N 2p": 71, "C 2p": 8, "O 2p": 4, "H 1s": 1, "the rest": 15}, "shares_of_the_lowest_empty_state_percent": {"N 2p": 97, "the rest": 3}}, "ground_state": {"method": "r²SCAN+rVV10", "program": "our DFT code", "energy_above_hull_meV_per_atom": 233, "magnetic_order": "none"}, "notes_on_the_results": {"notes": ["What a shell has below the lowest energy that is counted, as in the 2s bands of N, O and F, is left out, so its count can be short. That limit may run through a band here, so the marks and centres of C 2p may depend on it."]}, "run_times": {"this_property": ["Our DFT code, r²SCAN+rVV10 single point with density of states (36 atoms, 4×4×4 k-mesh, 648-point k-mesh for the density of states): 47 s on 16 vCPUs (AMD EPYC)."]}}